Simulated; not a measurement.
{"formula": "MnTiO3", "space_group": "Cmcm", "property": "orbital make-up of the electronic states", "method": {"name": "r²SCAN+U (U = 1.7 eV on Mn and 1.4 eV on Ti), with Löwdin's projections of the states", "program": "our DFT code", "known_error": "In our tests on eleven compounds of Cr to Ni, VASP's U, which acts on other orbitals than our DFT code's, gave the d states 1 to 9 points more of the valence edge, in one made the lowest empty state another band's, and moved the d states' centre up by up to 0.4 eV and the anion's p down by up to 0.6 in the five where those were compared, while another choice of orbitals often changes a share by 10 to 60% of itself."}, "notes": ["Our DFT code projects the states on free atoms' orbitals, made orthogonal by Löwdin's method, and our own script averages over energy, so counts and shares are approximate.", "A shell's centre is the mean energy of the middle 80% of its filled states, over all its element's atoms, and its marks are the means around their 10% and 90% points. Its count includes its share of the bonds, so a formally empty shell has one too.", "What a shell has below the lowest energy that is counted, as in the 2s bands of N, O and F, is left out, so its count can be short.", "Energies are from the valence-band top, and states are counted down to −12 eV. A shell may have gaps between its marks, so its centre is a mean and needn't be a level. Weight in a distant band can pull a mark far out, and the centre too.", "The U lowers the filled states of the shell that it acts on and raises the empty ones, so these figures depend on its size.", "The shares of the highest filled and the lowest empty state are means over any states that are degenerate with them. Those within 0.3 eV can differ, since a flatter band nearby can outweigh that state.", "The rest of the states lies in shells that aren't named, such as most elements' outer s, or in no orbital, as between the atoms. Most metals' empty p shells aren't projected on, so their neighbours' counts and shares take in part of that weight.", "The remaining notes are on the crystal's structure and ground state.", "In our tests on oxides of divalent Mn or Ni, the gap in r²SCAN with a U was mostly too narrow, by up to 1.8 eV.", "r²SCAN+U can choose the wrong magnetic order, or give one to a crystal that really has none."], "caution": "The crystal's structure or ground state is in some doubt; see the notes after the results.", "values": {"filled_shells": {"Mn 3d": {"electrons_per_atom": 5.2, "centre_eV": -2.55, "lower_mark_eV": -5.1, "upper_mark_eV": -0.9}, "Ti 3d": {"electrons_per_atom": 2.0, "centre_eV": -4.24, "lower_mark_eV": -5.6, "upper_mark_eV": -1.9}, "O 2p": {"electrons_per_atom": 5.0, "centre_eV": -3.81, "lower_mark_eV": -5.5, "upper_mark_eV": -1.8}}, "shares_within_0.3_eV_of_the_valence_band_top_percent": {"O 2p": 52, "Mn 3d": 45, "Ti 3d": 2, "the rest": 1}, "shares_within_0.3_eV_of_the_conduction_band_bottom_percent": {"Ti 3d": 84, "O 2p": 8, "Mn 3d": 3, "the rest": 5}, "shares_of_the_highest_filled_state_percent": {"O 2p": 55, "Mn 3d": 44, "the rest": 1}, "shares_of_the_lowest_empty_state_percent": {"Ti 3d": 82, "O 2p": 6, "Mn 3d": 6, "the rest": 6}}, "structure": {"cell": {"a": 5.413, "b": 10.552, "c": 5.358}, "sites": [["Mn", "4c", 0, 0.087, 0.25], ["Ti", "4c", 0, 0.4352, 0.25], ["O", "4c", 0, 0.2733, 0.25], ["O", "8e", 0.2652, 0, 0]], "relaxed_in": "r²SCAN+U (U = 1.7 eV on Mn and 1.4 eV on Ti)", "starting_structure": "a calculated one from the Open Quantum Materials Database"}, "ground_state": {"method": "r²SCAN+U", "program": "our DFT code", "energy_above_hull_meV_per_atom": 86, "magnetic_order": "antiferromagnetic"}, "notes_on_the_results": {"notes": ["The remaining notes are on the crystal's structure and ground state.", "The crystal lies 86 meV per atom above another structure of this formula, a measured one (COD 9007384) in space group R-3.", "In rougher runs, whose k-points may differ, another magnetic order lies only 1.2 meV per Mn above the one that is given, and has a gap in r²SCAN+U that is about 0.4 eV wider."]}, "run_times": {"this_property": ["Our DFT code, r²SCAN+U single point with density of states (20 atoms, 75 k-points, 660-point k-mesh for the density of states, spin-polarised): 31 s on 16 vCPUs (AMD EPYC)."]}}